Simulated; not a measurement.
{"formula": "CsTlGeO2Se", "space_group": "P-1", "property": "electric field gradients and quadrupole couplings", "method": {"name": "r²SCAN+rVV10", "program": "dft", "known_error": "In our tests on 74 crystals, 83 quadrupole couplings of various elements lay typically 10% from the measured ones, and within 25% four times in five, though small ones can be far off."}, "notes": ["The gradients are for atoms at rest. Vzz is the tensor's principal value of largest size. A coupling is the size of eQVzz/h, for the isotope's tabulated quadrupole moment Q (Stone, IAEA, INDC(NDS)-0833, 2021). A site's number counts its element's sites in the structure's order.", "Spin–orbit coupling is left out, which can move the gradients at and beside Tl. In our tests it moved some heavy elements' by next to nothing, and Bi's in Bi₂Se₃ by over half.", "We haven't compared a gradient at Tl with measurement, so the known error doesn't cover it.", "The remaining notes are on the crystal's structure and ground state.", "The gap in r²SCAN+rVV10 is typically 20 to 30% too narrow, by our tests.", "With spin–orbit coupling a gap in r²SCAN+rVV10 is usually too narrow, so it needn't be nearer the real one than the gap without."], "caution": "Some of these results are doubtful; see the notes after them.", "structure": {"cell": {"a": 6.626, "b": 6.779, "c": 8.153, "alpha": 84.17, "beta": 63.65, "gamma": 66.25}, "sites": [["Cs", "2i", 0.128, 0.1475, 0.095], ["Tl", "2i", 0.2814, 0.2471, 0.5701], ["Ge", "2i", 0.4358, 0.4583, 0.1742], ["O", "2i", 0.2907, 0.5253, 0.0168], ["O", "2i", 0.5092, 0.8039, 0.7701], ["Se", "2i", 0.2333, 0.716, 0.4172]], "relaxed_in": "r²SCAN+rVV10", "starting_structure": "a calculated one from the Open Quantum Materials Database"}, "values": {"sites": {"Cs": {"Vzz_1e21_V_per_m2": 2.36, "asymmetry": 0.35, "isotope": "133Cs", "quadrupole_coupling_size_MHz": 0.196, "highest_NQR_line_MHz": 0.041}, "Tl": {"Vzz_1e21_V_per_m2": -15.3, "asymmetry": 0.84}, "Ge": {"Vzz_1e21_V_per_m2": 11.0, "asymmetry": 0.7, "isotope": "73Ge", "quadrupole_coupling_size_MHz": 52.2, "highest_NQR_line_MHz": 8.34}, "O1": {"Vzz_1e21_V_per_m2": -8.38, "asymmetry": 1.0, "isotope": "17O", "quadrupole_coupling_size_MHz": 5.19, "highest_NQR_line_MHz": 1.37}, "O2": {"Vzz_1e21_V_per_m2": 8.4, "asymmetry": 0.16, "Vzz_axis": "towards a neighbouring Ge", "isotope": "17O", "quadrupole_coupling_size_MHz": 5.2, "highest_NQR_line_MHz": 1.55}, "Se": {"Vzz_1e21_V_per_m2": 32.4, "asymmetry": 0.21}}}, "ground_state": {"method": "r²SCAN+rVV10", "program": "dft", "energy_above_hull_meV_per_atom": 85, "magnetic_order": "none"}, "notes_on_the_results": {"notes": ["By Löwdin's projections, O1's p orbital along the axis of Vzz holds 1.81 electrons, and the two across it 1.59 each on average; O2's p orbital along the axis of Vzz holds 1.52 electrons, and the two across it 1.72 each on average. These counts move charge from anions to cations, so they compare only between sites with like neighbours, and to about 0.03 electron. In our tests such counts followed large changes of a gradient, but not always those of about 10%.", "Where the asymmetry is near 1, Vzz's sign and axis say little."]}, "run_times": {"this_property": ["r²SCAN+rVV10 single point with electric field gradients (12 atoms, 140 k-points): 22 s on 16 vCPUs (Intel Xeon).", "r²SCAN+rVV10 single point (12 atoms, 140 k-points): 29 s on 16 vCPUs (Intel Xeon).", "Together these used 14 vCPU-minutes."]}}